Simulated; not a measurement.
{"formula": "HfTiNi2Sn2", "space_group": "Pm", "property": "refractive index and optical absorption", "method": {"name": "r²SCAN by independent particles, moved to HSE06's gap, without excitons, local fields, phonons or spin–orbit coupling", "program": "dft", "known_error": "In our tests on 54 crystals with direct gaps over 1.2 eV, it missed the refractive index measured below the gap by 3% on average, while Abbe numbers were about a quarter too high, and absorption near the edge was often only half the measured."}, "notes": ["The onsets share the error of HSE06's gap. In our tests on eight compounds of Cr, Fe, Co or Ni without moments, HSE06's gap was always wider than the measured one, by 0.5 to 2.3 eV, about as much as it lay above plain r²SCAN's.", "The remaining notes are on the crystal's structure and ground state.", "In an intermetallic compound, boride, carbide or silicide of a transition metal, the gap in r²SCAN can be too wide as well as too narrow."], "structure": {"cell": {"a": 8.479, "b": 4.24, "c": 12.715, "beta": 109.46}, "sites": [["Hf", "1a", 0, 0, 0], ["Hf", "1a", 0.2496, 0, 0.4986], ["Hf", "1a", 0.5015, 0, 0.0013], ["Hf", "1b", 0.1244, 0.5, 0.7485], ["Ti", "1a", 0.7504, 0, 0.5], ["Ti", "1b", 0.3756, 0.5, 0.2512], ["Ti", "1b", 0.6261, 0.5, 0.75], ["Ti", "1b", 0.8757, 0.5, 0.2501], ["Ni", "1a", 0.0573, 0, 0.6217], ["Ni", "1a", 0.3159, 0, 0.1293], ["Ni", "1a", 0.5657, 0, 0.6245], ["Ni", "1a", 0.8144, 0, 0.1296], ["Ni", "1b", 0.1873, 0.5, 0.3717], ["Ni", "1b", 0.441, 0.5, 0.8733], ["Ni", "1b", 0.6864, 0.5, 0.3747], ["Ni", "1b", 0.9331, 0.5, 0.8732], ["Sn", "1a", 0.1254, 0, 0.2498], ["Sn", "1a", 0.38, 0, 0.7487], ["Sn", "1a", 0.6272, 0, 0.2542], ["Sn", "1a", 0.8695, 0, 0.7474], ["Sn", "1b", 0.2518, 0.5, 0.0026], ["Sn", "1b", 0.5052, 0.5, 0.5], ["Sn", "1b", 0.7512, 0.5, 0.0018], ["Sn", "1b", 0.9933, 0.5, 0.4956]], "relaxed_in": "r²SCAN", "starting_structure": "a calculated one from the Open Quantum Materials Database"}, "values": {"refractive_index_at_long_wavelengths": 4.55, "electronic_permittivity": 20.7, "refractive_index_at_589_nm": 4.5, "refractive_index_at_589_nm_by_polarisation": {"at 46° from c": 4.45, "at 27° from a": 4.53, "along b": 4.54}, "birefringence_at_long_wavelengths": 0.013, "birefringence_at_589_nm": 0.089, "abbe_number": null, "onset_of_direct_absorption_at_1_per_μm_eV": 1.33, "onset_above_band_gap_eV": 0.8, "onset_of_direct_absorption_at_10_per_μm_eV": 1.45, "direct_absorption_at_589_nm_per_μm": 53, "efficiency_of_an_ideal_solar_cell_0.5_μm_thick_by_direct_absorption_percent": 9.0}, "ground_state": {"method": "r²SCAN", "program": "dft", "energy_above_hull_meV_per_atom": 9, "magnetic_order": "none"}, "notes_on_the_results": {"notes": ["Every transition is moved up by 0.01 eV, which makes the least direct gap 0.53 eV, as in HSE06. That is also its band gap.", "The transition across r²SCAN's least direct gap, at Γ, is forbidden or nearly so: its Kane energy 2|p|²/m is under 0.01 eV. The first transition at that point whose mean Kane energy is 1 eV or more lies 0.94 eV higher.", "Direct absorption that is under 1 per μm, but can still matter in a thick piece, begins at the least direct gap of 0.53 eV.", "The polarisations' onsets lie close together: their spread, from where one reaches 1 per μm to where all do, is 0.03 eV.", "Up to 8 eV, the mean ε₂, smoothed by 0.1 eV, has a peak of 29 at 1.7 eV.", "Light of 589 nm lies above the direct gap, so the index there is the real part of a complex one, which we haven't tested and which can change fast with the wavelength. The mean index doesn't rise from 656 nm to 486, where it is 4.79 and 3.73, so it has no Abbe number.", "Sunlight (AM1.5G) offers 65.7 mA/cm² above the band gap of 0.53 eV, of which a film 500 nm thick on a mirror, with no reflection at its front, absorbs 38.2. With only the radiative loss of a perfect absorber with that gap, a film's efficiency would be 9.0%."]}, "run_times": {"this_property": ["HSE06 single point with band energies (24 atoms, 50 k-points, bands at 6 k-points): 87 s on 32 vCPUs (AMD EPYC).", "r²SCAN single point with independent-particle optics (24 atoms, 72 k-points, 370 bands, k·p interpolation between the k-points): 4.1 min on 16 vCPUs (AMD EPYC).", "r²SCAN single point with independent-particle optics (24 atoms, 72 k-points, 1 k-point for the optics, 113 empty bands): 98 s on 16 vCPUs (AMD EPYC).", "Together these used 2.3 vCPU-hours."]}}